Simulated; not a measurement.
{"formula": "Mg2Pd7Sb2", "space_group": "Imm2", "property": "electric field gradients and quadrupole couplings", "method": {"name": "r²SCAN", "program": "our DFT code", "known_error": "In our tests on 74 crystals, 83 quadrupole couplings of various elements lay typically 10% from the measured ones, and within 25% four times in five, though small ones can be far off."}, "notes": ["The gradients are for atoms at rest. Vzz is the tensor's principal value of largest size. A coupling is the size of eQVzz/h, for the isotope's tabulated quadrupole moment Q (Stone, IAEA, INDC(NDS)-0833, 2021). A site's number counts its element's sites in the structure's order.", "Spin–orbit coupling is left out, which can move the gradients at and beside Sb. In our tests it moved some heavy elements' by next to nothing, and Bi's in Bi₂Se₃ by over half."], "caution": "Some of these results are doubtful; see the notes after them.", "structure": {"cell": {"a": 4.204, "b": 12.337, "c": 7.112}, "sites": [["Mg", "2a", 0, 0, 0], ["Mg", "2b", 0, 0.5, 0.1807], ["Pd", "2a", 0, 0, 0.3901], ["Pd", "4d", 0, 0.1397, 0.7106], ["Pd", "4d", 0, 0.3413, 0.9304], ["Pd", "4d", 0, 0.3556, 0.4969], ["Sb", "4d", 0, 0.2048, 0.2232]], "relaxed_in": "r²SCAN", "starting_structure": "a calculated one from the Alexandria database"}, "values": {"sites": {"Mg1": {"Vzz_1e21_V_per_m2": -0.11, "asymmetry": 0.73, "isotope": "25Mg", "quadrupole_coupling_size_MHz": 0.544, "highest_NQR_line_MHz": 0.15}, "Mg2": {"Vzz_1e21_V_per_m2": 0.14, "asymmetry": 0.33, "isotope": "25Mg", "quadrupole_coupling_size_MHz": 0.673, "highest_NQR_line_MHz": 0.198}, "Pd1": {"Vzz_1e21_V_per_m2": 2.59, "asymmetry": 0.37, "isotope": "105Pd", "quadrupole_coupling_size_MHz": 41.3, "highest_NQR_line_MHz": 12.1}, "Pd2": {"Vzz_1e21_V_per_m2": -5.18, "asymmetry": 0.78, "isotope": "105Pd", "quadrupole_coupling_size_MHz": 82.7, "highest_NQR_line_MHz": 22.7}, "Pd3": {"Vzz_1e21_V_per_m2": 2.04, "asymmetry": 0.37, "isotope": "105Pd", "quadrupole_coupling_size_MHz": 32.5, "highest_NQR_line_MHz": 9.51}, "Pd4": {"Vzz_1e21_V_per_m2": -2.6, "asymmetry": 0.41, "isotope": "105Pd", "quadrupole_coupling_size_MHz": 41.4, "highest_NQR_line_MHz": 12.1}, "Sb": {"Vzz_1e21_V_per_m2": 4.57, "asymmetry": 0.72, "Vzz_axis": "towards a neighbouring Pd", "isotope": "121Sb", "quadrupole_coupling_size_MHz": 60.0, "highest_NQR_line_MHz": 16.6}}}, "ground_state": {"method": "r²SCAN", "program": "our DFT code", "energy_above_hull_meV_per_atom": 84, "magnetic_order": "none"}, "notes_on_the_results": {"notes": ["By Löwdin's projections, Sb's p orbital along the axis of Vzz holds 1.17 electrons, and the two across it 1.18 each on average. These counts move charge from anions to cations, so they compare only between sites with like neighbours, and to about 0.03 electron. In our tests an imbalance of under 0.2 electron followed the gradient poorly.", "The gradient at Pd1, Pd2, Pd3 and Pd4 is what is left of large parts that cancel. In our repeats of gradients over 0.3 × 10²¹ V/m² that passed our other checks, our DFT code's and VASP's sizes differed by over a quarter at 3 of 36 sites of Pd and 12 of 55 of Pt.", "At Mg1, Mg2, Pd1, Pd2, Pd3 and Pd4, a coarser mesh of k-points may change the gradient by up to a quarter, or by 0.04 × 10²¹ V/m² where it is small."]}, "run_times": {"this_property": ["Our DFT code, r²SCAN single point with electric field gradients (11 atoms, 1,080 k-points): 43 s on 16 vCPUs (Intel Xeon).", "Our DFT code, r²SCAN single point with electric field gradients (11 atoms, 480 k-points): 54 s on 4 vCPUs (Intel Xeon).", "Our DFT code, r²SCAN single point (11 atoms, 480 k-points): 75 s on 4 vCPUs (Intel Xeon).", "Together these used 20 vCPU-minutes."]}}